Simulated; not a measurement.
{"fragment": "Cl2", "formula": "Cl2", "face": "Rh(111)", "about": "Part of a network of reactions for the thermal atomic layer deposition of Rh on itself. The slab was cut from the crystal at rev-vdW-DF2's lattice (a = 3.811 Å), and is 6.6 Å thick, with its lowest 50% of atoms held. In rev-vdW-DF2's tests of this slab with Cl, CO and an adatom, a finer k-mesh than the energies' moved an energy of adsorption by up to 0.01 eV (0.6%), a wider cell (where the site was the same) by 0.04 eV (2.1%), and more held layers by 0.06 eV (3.0%), where the percentages are of those energies' mean size. The clean slab has no moment in rev-vdW-DF2, but r²SCAN+rVV10 has a magnetic state that is 3 meV an atom lower, which isn't used.", "method": "Plane-wave PAW DFT. rev-vdW-DF2 made the structures and vibrations, from starts that learned potentials proposed, and r²SCAN+rVV10, optB88-vdW and RPBE are single points on those structures. optB88-vdW is close kin to rev-vdW-DF2, so their agreement shows little, and RPBE has no dispersion, so it binds large fragments too weakly. A star marks what is adsorbed. Each fragment is alone in its cell on a clean face, where a film that grows is crowded and rough. Energies are electronic, with no zero-point energy unless they say so. The slab is Rh64, with its lowest 32 atoms held, in a cell of 1.01 nm² by 22.5 Å, with a dipole correction. Its k-mesh is 2×2 shifted for structures and 3×3 shifted for energies, which are extrapolated from a Gaussian smearing of 0.2 eV. Each energy had a search for lower electronic states. rev-vdW-DF2's also tested for a magnet, and the other methods have spin only where it found one. Free molecules and solids were relaxed in rev-vdW-DF2 too, in cells and meshes of their own, and each method has one cutoff for them and the slab. Atoms count as bonded within 1.22 times the sum of their covalent radii plus 0.1 Å, and hollows of different stacking aren't told apart. Wavenumbers are with the slab held still, so by the reduced mass the stretch of a bond to one of its atoms is too low, by up to about half where that atom is much the lighter.", "search": "The learned potential PET-MAD relaxed 40 starts, which were made by docking it at random sites. Another learned potential relaxed 48 more starts. DFT relaxed 2 of the proposed structures.", "known_errors": ["Against 9 binding energies of H, O and small molecules on Ru, Rh and Ir, derived from measurements, the mean absolute error was 0.33 eV (29% of the mean size) in rev-vdW-DF2, 0.49 (43%) in r²SCAN+rVV10, 0.33 (29%) in optB88-vdW and 0.29 (25%) in RPBE. In rev-vdW-DF2, all of them were too strong. RPBE's error is mostly that of NH₃ and two alkanes, which it binds too weakly or not at all. In rev-vdW-DF2, 7 differences between them of over 0.2 eV (0.61 on average) were 25% off, and 100% had the right sign. So rev-vdW-DF2 missed our pass mark (0.2 eV and 25%, with differences under 50% off and 85% right in sign). Trends between faces are barely tested. No measured case had a halogen, a precursor or a large ligand, or was on Mo or a compound.", "A random 75 early fragments were searched again, about three times as hard and from another seed. In rev-vdW-DF2 that found a state over 0.1 eV lower (3% of a mean formation energy) in 6 of them, by at most 0.8 eV. The larger ones among them had had about 50 to 65 starts on PET-MAD, where later ones have 112."], "first_starts_that_became_something_else_on_PET-MAD": {"2 Cl*": 40}, "outcome": "No minimum was found in which it stays whole. In rev-vdW-DF2 the lowest of its starts relaxed to 2 Cl*.", "run_times": ["a search for a fragment's poses with the learned potential PET-MAD (66 atoms): 137 s on 16 vCPUs (AMD EPYC).", "relaxations with a learned potential, and not DFT (66 atoms): 8 s on one shared H100.", "rev-vdW-DF2 relaxation of a slab, 3 runs (64 to 66 atoms): 27 to 144 s each on 16 vCPUs (AMD EPYC).", "rev-vdW-DF2 single point on a slab, with a search for lower electronic states, 2 runs (64 atoms): 21 to 254 s each on 16 vCPUs (AMD EPYC).", "r²SCAN+rVV10 single point on a slab, with a search for lower electronic states (64 atoms): 103 s on 16 vCPUs (AMD EPYC).", "optB88-vdW single point on a slab, with a search for lower electronic states (64 atoms): 43 s on 16 vCPUs (AMD EPYC).", "RPBE single point on a slab, with a search for lower electronic states (64 atoms): 26 s on 16 vCPUs (AMD EPYC)."]}